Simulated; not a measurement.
{"formula": "Ca5Ni2As", "space_group": "I4/mcm", "property": "optical response and colour of a metal", "method": {"name": "r²SCAN", "program": "dft", "known_error": "In our tests on 21 metals, its reflectance near 633 nm missed the measured one by 4 percentage points in the median, but by 19 to 28 in copper, TiN and AuAl₂, and in an earlier test by 38 in VN."}, "notes": ["The spectrum is that of independent particles, without local fields or spin–orbit coupling. The free electrons' damping isn't calculated, but taken as 0.1 eV. The transitions between bands are smeared by 0.1 eV, and their lifetimes, which would smooth peaks and dips, are left out.", "A reflectance is a flat surface's at normal incidence, and the colour is that of its mirror reflection in daylight. They and ε are means over polarisations. The film is free-standing and has that mean ε, and the sunlight is AM1.5G. The sphere is far smaller than the wavelength, and a value for a range is a mean over photon energy. The dip is the lowest clear local minimum from 390 to 750 nm, and its place is only rough.", "The lowest plasmon is taken as the first energy at which ε₁ rises through zero with an ε₂ under 2, or under 5 if that zero is sharp. The strongest peak of energy loss can lie far higher. Over 8 eV ε₁ often grazes zero, so the plasmon can be many eV wide, and another zero could have counted. Its energy hasn't been tested against measurement."], "structure": {"cell": {"a": 7.484, "c": 14.381}, "sites": [["Ca", "4c", 0, 0, 0], ["Ca", "16l", 0.1774, 0.6774, 0.1401], ["Ni", "8h", 0.3938, 0.8938, 0], ["As", "4a", 0, 0, 0.25]], "relaxed_in": "r²SCAN", "starting_structure": "a calculated one, made by putting other elements into a structure from the Materials Project or the Crystallography Open Database and relaxing it with the learned potential PET-OMat"}, "values": {"unscreened_plasma_energy_of_free_electrons_eV": 2.25, "least_unscreened_plasma_energy_over_polarisations_eV": 1.21, "polarisation_of_plasmon_and_onset": "across c", "lowest_plasmon_eV": 10.96, "interband_onset_eV": null, "reflectance_percent": {"450 nm": 37, "550 nm": 39, "633 nm": 39, "650 nm": 39}, "permittivity_at_633_nm": {"ε1": 3.2, "ε2": 11}, "dip_in_reflectance": {"wavelength_nm": 470, "reflectance_percent": 37}, "interband_ε2": {"0.5 eV": 30, "0.75 eV": 29, "1 eV": 24, "1.25 eV": 17, "1.5 eV": 11, "2 eV": 11, "3 eV": 9.8, "5 eV": 3.8}, "colour_CIELAB": {"L*": 69, "a*": 0, "b*": 3, "C*": 3}, "sunlight_absorbed_by_an_opaque_piece_percent": 54, "daylight_through_a_10_nm_film_percent": 40, "width_of_hyperbolic_range_eV": 0.0, "absorption_of_a_small_sphere_in_water_um2_per_um3": {"400 to 700 nm": 21, "700 to 1350 nm": 9.7}, "mean_interband_ε2_from_800_to_2500_nm": 22}, "ground_state": {"method": "r²SCAN", "program": "dft", "energy_above_hull_meV_per_atom": 69, "magnetic_order": "none"}, "notes_on_the_results": {"notes": ["The free electrons' plasma energy is 2.25 eV (2.6 across c and 1.2 along c). The plasmon is given for light polarised across c, where the crystal conducts best. That polarisation's ε₁ first rises through zero at 0.54 eV, but with an ε₂ of 26 that is too damped to count as a plasmon. The lowest zero that is sharp, or has little loss, is the plasmon at 10.96 eV.", "For light polarised across c, the ε₂ of the transitions between bands is already over 1 at 0.3 eV, the lowest energy that is looked at, so no onset is given. A clear window, in which it stays under 1 just above the plasmon, is looked for only where the plasmon lies under 5 eV.", "The absorption of a small sphere of it in water has no strong, clear peak between 0.5 and 5 eV, but rises to 98 μm² per μm³ by 5 eV. The sphere's plasmon needs ε₁ near −3.5 and a small ε₂.", "From 1.28 eV to 1.70 eV, ε₁ is negative for one polarisation and positive for another, and that is the widest of several such stretches. But to count as hyperbolic it has to be larger in size than ε₂ in both, and no such range is 0.05 eV wide. Within that stretch it comes nearest at 1.40 eV, where ε is −4.5 + 13i across c and 3.3 + 9.7i along c."]}, "run_times": {"this_property": ["r²SCAN single point with independent-particle optics (16 atoms, 147 k-points, 283 bands, k·p interpolation between the k-points): 3.2 min on 4 vCPUs (AMD EPYC)."]}}